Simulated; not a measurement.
{"formula": "Zr2RhAu3", "space_group": "P4mm", "property": "orbital make-up of the electronic states", "method": {"name": "r²SCAN, with Löwdin's projections of the states", "program": "our DFT code", "known_error": "In our tests on 61 crystals, our DFT code and VASP agreed within 0.05 eV on a centre and 1 point on a share nine times in ten, but another choice of orbitals often changes a share by 10 to 60% of itself, and typically moves a centre by 0.1 eV, or by 0.3 for an early metal's d and 0.7 for a metal's p."}, "notes": ["Our DFT code projects the states on free atoms' orbitals, made orthogonal by Löwdin's method, and our own script averages over energy, so counts and shares are approximate.", "A shell's centre is the mean energy of the middle 80% of its filled states, over all its element's atoms, and its marks are the means around their 10% and 90% points. Its count includes its share of the bonds, so a formally empty shell has one too.", "Energies are from the Fermi level, and states are counted down to −12 eV, or −17 for Zr 4d. A shell may have gaps between its marks, so its centre is a mean and needn't be a level. Weight in a distant band can pull a mark far out, and the centre too.", "Densities of states are of both spins, and are converged to about 5%, except beside narrow peaks and in dips. Those at the Fermi level are averaged over about 0.1 eV, so beside a steep edge they take in its tail.", "The rest of the states lies in shells that aren't named, such as most elements' outer s, or in no orbital, as between the atoms. Most metals' empty p shells aren't projected on, so their neighbours' counts and shares take in part of that weight.", "These states are calculated without spin–orbit coupling, which would split Au 5d."], "structure": {"cell": {"a": 3.535, "c": 8.709}, "sites": [["Zr", "1a", 0, 0, 0], ["Zr", "1b", 0.5, 0.5, 0.4815], ["Rh", "1a", 0, 0, 0.3306], ["Au", "1a", 0, 0, 0.658], ["Au", "1b", 0.5, 0.5, 0.1597], ["Au", "1b", 0.5, 0.5, 0.8283]], "relaxed_in": "r²SCAN", "starting_structure": "a calculated one from the Open Quantum Materials Database"}, "values": {"filled_shells": {"Zr 4d": {"electrons_per_atom": 3.0, "centre_eV": -2.92, "lower_mark_eV": -6.4, "upper_mark_eV": -0.6}, "Rh 4d": {"electrons_per_atom": 8.4, "centre_eV": -2.22, "lower_mark_eV": -4.4, "upper_mark_eV": -1.1}, "Au 5d": {"electrons_per_atom": 9.5, "centre_eV": -5.3, "lower_mark_eV": -6.6, "upper_mark_eV": -3.6}}, "states_at_the_fermi_level_per_eV_per_atom": 0.52, "mean_states_per_eV_per_atom_in_ranges_from_the_fermi_level": {"−1.5 to 0 eV": 0.48, "−0.3 to 0 eV": 0.44, "0 to 0.3 eV": 0.63, "0 to 1.5 eV": 0.54}, "shares_at_the_fermi_level_percent": {"Zr 4d": 48, "Rh 4d": 20, "Au 5d": 5, "the rest": 26}, "states_at_the_fermi_level_per_eV_per_atom_of_its_element": {"Zr 4d": 0.75, "Rh 4d": 0.64, "Au 5d": 0.053}}, "ground_state": {"method": "r²SCAN", "program": "our DFT code", "energy_above_hull_meV_per_atom": 0, "magnetic_order": "none"}, "notes_on_the_results": {"notes": ["Within 1.5 eV of the Fermi level the density of states, per eV and atom and averaged over about 0.1 eV, is highest (1.30) at the upper end of that range. Within 1.5 eV of the Fermi level it is lowest (0.28) at +0.55 eV."]}, "run_times": {"this_property": ["Our DFT code, r²SCAN single point with density of states (6 atoms, 400 k-points, 2,888-point k-mesh for the density of states): 50 s on 4 vCPUs (AMD EPYC)."]}}